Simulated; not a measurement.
{"formula": "Zr3Co2Ge3", "space_group": "Cmcm", "property": "relaxed structure and formation energy", "method": {"name": "r²SCAN", "program": "dft", "known_error": "On magnetic metals in our tests, it missed measured formation enthalpies by 0.08 eV per atom and volumes by 2% on average. Its competing phases and elements may have used any of our builds. Put on one zero, their energies agreed within 0.13 meV per atom in nine of ten, but about one magnetic run in fifty ended in another state."}, "notes": ["A learned potential took the relaxation's first steps, and DFT finished it. No distortion of lower symmetry was looked for, except any that an order of spins or orbitals brings, so the crystal may be unstable against one.", "The hull is built from a list of measured and predicted phases of these elements, in the same method. Most of those were relaxed by a learned potential and then loosely by DFT, which in a few left the potential's cell as it was.", "In our tests the cohesive energies of 22 transition metals missed by 0.4 eV per atom on average, and a compound carries its elements' errors in proportion.", "The states at the Fermi level are averaged over about 0.1 eV.", "A label such as Zr1 counts that element's sites, in the structure's order.", "The formation energy is relative to ω-Zr (lower in r²SCAN than its usual form), ferromagnetic fcc Co (lower in r²SCAN than its usual form) and diamond Ge.", "Our list of phases has no other structure of this formula, so none was compared.", "r²SCAN puts the magnetic metals Cr, Fe and Co too low in energy beside many of their compounds, so one that has been made can seem unstable, most of all where that element is among its competing phases. In our tests, the formation energies of CoSb, Co₂P, Zr₂Co, HfCo₂, FeGe, FeSi and Cr₃Si lay about 0.1 to 0.2 eV per atom above measured ones, but those of Pt's alloys with Cr or Fe (CrPt₃, FePt, FePt₃ and Fe₃Pt) lay about as far below.", "r²SCAN can give a metal moments that are too large, or that the real one lacks, and can choose the wrong order."], "caution": "Some of these results are doubtful; see the notes after them.", "structure": {"cell": {"a": 3.924, "b": 10.127, "c": 13.219}, "sites": [["Zr", "4c", 0, 0.135, 0.25], ["Zr", "8f", 0, 0.4208, 0.1137], ["Co", "8f", 0, 0.2762, 0.5839], ["Ge", "4c", 0, 0.8378, 0.25], ["Ge", "8f", 0, 0.1126, 0.0451]], "relaxed_in": "r²SCAN", "before_relaxation": {"source": "a calculated one, made by putting other elements into a structure from the Materials Project or the Crystallography Open Database and relaxing it with the learned potential PET-OMat", "space_group": "Cmcm", "cell": {"a": 3.943, "b": 10.133, "c": 13.208}, "sites": [["Zr", "4c", 0, 0.1381, 0.25], ["Zr", "8f", 0, 0.4234, 0.1159], ["Co", "8f", 0, 0.2784, 0.5864], ["Ge", "4c", 0, 0.8417, 0.25], ["Ge", "8f", 0, 0.1139, 0.0437]]}}, "values": {"formation_energy_eV_per_atom": -0.704, "energy_above_hull_meV_per_atom": 26, "cohesive_energy_eV_per_atom": 5.47, "band_gap_eV": 0.0, "states_at_fermi_level_per_eV_per_atom": 0.58, "unenhanced_sommerfeld_coefficient_mJ_per_K2_per_mol_of_atoms": 1.36, "density_g_per_cm3": 7.71, "volume_Å3_per_atom": 16.42, "magnetic_order": "antiferromagnetic", "kind_of_order_is_decided_in_this_method": false, "net_moment_μB_per_formula_unit": 0.0, "dimensions_of_bonding": 3, "is_polar": false, "nearest_neighbours_Å": {"Co–Ge": 2.32, "Zr–Ge": 2.72}, "neighbours": {"Zr1": "5 Ge (2 at 2.72, 2 at 2.84 and 1 at 3.01 Å), 4 Co at 3.08 Å and 6 Zr (2 at 3.41 and 4 at 3.44 Å)", "Zr2": "7 Ge at 2.79 to 3.25 Å, 4 Co (2 at 2.83, 1 at 2.99 and 1 at 3.09 Å) and 5 Zr (2 at 3.41, 2 at 3.44 and 1 at 3.60 Å)", "Co": "4 Ge (2 at 2.32, 1 at 2.38 and 1 at 2.48 Å), 6 Zr at 2.83 to 3.09 Å and 2 Co at 3.01 Å", "Ge1": "2 Co at 2.48 Å (125° apart) and 7 Zr (4 at 2.79, 2 at 2.84 and 1 at 3.01 Å)", "Ge2": "3 Co (2 at 2.32 and 1 at 2.38 Å), 1 Ge at 2.57 Å and 6 Zr at 2.72 to 3.25 Å"}, "lowest_mixture_of_other_formulas": [{"formula": "ZrCoGe", "space_group": "Pnma", "share_of_atoms": 0.75, "formation_energy_eV_per_atom": -0.682, "structure_is_from": "the Materials Project"}, {"formula": "ZrGe", "space_group": "Pnma", "share_of_atoms": 0.25, "formation_energy_eV_per_atom": -0.875, "structure_is_from": "the Materials Project"}], "energy_above_that_mixture_meV_per_atom": 26}, "notes_on_the_results": {"notes": ["The relaxed crystal is itself among the listed phases, one built by analogy with a form of Zr₃Co₂Si₃.", "The magnetic order is undecided, since the lowest states are too close to rank with confidence."]}, "run_times": {"relaxation_and_ground_state": ["The learned potential PET-OMat, first guess at the structure, which DFT may not use (16 atoms): 10 s on 4 vCPUs (AMD EPYC).", "r²SCAN single point, 12 runs: from 21 s (16 atoms, 40 k-points, spin-polarised) to 3.5 min (16 atoms, 384 k-points, spin-polarised) on 4 vCPUs, summing to 21 min.", "r²SCAN single point, 5 runs (spin-polarised): from 19 s (32 atoms, 90 k-points, light settings) to 2.5 min (64 atoms, 48 k-points, light settings) on 16 vCPUs, summing to 6.6 min.", "r²SCAN single point (16 atoms, 192 k-points, spin-polarised, light settings): 3 s on one H100 GPU.", "r²SCAN relaxation (16 atoms, 180 k-points, spin-polarised, 6 steps): 84 s on 4 vCPUs (AMD EPYC).", "r²SCAN relaxation, 2 runs (32 atoms, spin-polarised): 2.7 min (192 k-points, 5 steps) and 2.8 min (80 k-points, 6 steps) on 16 vCPUs.", "r²SCAN single point, 2 runs (16 atoms, 180 k-points, spin-polarised, light settings): 30 s to 6.0 min each on 16 vCPUs (AMD EPYC).", "r²SCAN single point (32 atoms, 90 k-points, spin-polarised, light settings): 6.0 min on 4 vCPUs (Intel Xeon Platinum 8488C).", "r²SCAN single point with band energies (32 atoms, 192 k-points, bands at 114 k-points, spin-polarised): 1.7 min on 16 vCPUs (AMD EPYC).", "Together these used 7.3 vCPU-hours and 3 s of an H100."]}}